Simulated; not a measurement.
{"formula": "Sn3Ge", "space_group": "P-4m2", "property": "surface energy and work function", "of": {"face": "(1 0 1)", "terminations": ["half a plane of Sn, with SnGe at 2.69 Å beneath it as cut", "half a plane of Sn, with Sn at 0.12 Å and SnGe at 0.98 Å beneath it as cut"]}, "method": {"name": "r²SCAN on a slab", "program": "dft", "known_error": "In our r²SCAN tests, work functions were 0.2 eV too low on average and up to 0.7 (37 faces of 16 crystals), and five elements' mean surface energies within 21% of measurement; compounds' are untested."}, "notes": ["The surface stress is rough: in our test on one face of a metal, it went from 0.8 to 1.9 N/m with the mesh and the thickness.", "The cut leaves half of one plane on each side, and a face that ends in a whole plane can have very different values.", "The cut breaks 5.7 Sn–Sn (2.81 Å) and 2.9 Sn–Ge (2.69 Å) bonds per nm², for the two new faces together.", "The slab's two sides differ, so its energy and stress are their means, and any pair of numbers is in the order of the terminations.", "The slab is bare and stoichiometric. A learned potential (PET-OMat) chose its cut and starting positions, from which r²SCAN relaxed it, with its middle held. A reconstruction may have been missed, and no other thickness was tried.", "The values leave out spin–orbit coupling.", "The remaining notes are on the crystal's structure and ground state.", "r²SCAN puts grey tin, the reference for Sn, about 0.1 eV per atom too far below white tin, the metal (against the real difference in Mehl et al., arXiv:2010.07168). So a metal's formation energy can be about 0.1 eV too high for each Sn atom, as our fit to measured intermetallics also finds, with a wide scatter. That changes its energy above the hull only where elemental Sn is a competing phase."], "caution": "Some of these results are doubtful; see the notes after them.", "values": {"mean_surface_energy_J_per_m2": 0.77, "work_function_eV": [4.26, 4.09], "mean_tensile_surface_stress_averaged_over_directions_N_per_m": 0.9, "outer_atoms_move_out_from_slab_middle_A": [{"Sn": -1.24}, {"Sn": -1.04}]}, "structure": {"cell": {"a": 4.486, "c": 6.37}, "sites": [["Sn", "1a", 0, 0, 0], ["Sn", "2g", 0, 0.5, 0.266], ["Ge", "1c", 0.5, 0.5, 0.5]], "relaxed_in": "r²SCAN", "starting_structure": "an ordered model of a disordered alloy, made by putting other elements into a structure from the Materials Project or the Crystallography Open Database and relaxing it with the learned potential PET-OMat", "slab": {"atoms": 32, "thickness_A": 14.7, "surface_cell": {"a": 7.79, "b": 8.97, "gamma": 90.0}}}, "ground_state": {"method": "r²SCAN", "program": "dft", "energy_above_hull_meV_per_atom": 40, "magnetic_order": "none"}, "notes_on_the_results": {"notes": ["Relaxing forms new Sn–Sn bonds of 2.99 Å in place of severed ones.", "It moves Sn atoms by up to 2.6 Å, so the values are of a face that has rearranged, and may no longer end as it was cut.", "Another cut of this face gives 0.71 J/m², as the mean of its two sides."]}, "run_times": {"this_property": ["The learned potential PET-OMat, first guess at the structure, which DFT may not use (4 atoms): 8 s on 4 vCPUs (Intel Xeon).", "The learned potential PET-OMat, screening and relaxations of candidate slabs, 3 runs (at most 112 atoms): from 34 s (1 face) to 3.2 min (12 faces) on 16 vCPUs (Intel Xeon), summing to 4.7 min.", "r²SCAN relaxation in a fixed cell, 5 runs (cell with vacuum): from 22 s (12 atoms, 54 k-points, 5 steps) to 2.5 min (32 atoms, 25 k-points, 11 steps) on 16 vCPUs (AMD EPYC), summing to 6.0 min.", "r²SCAN single point, 8 runs: from 15 s (8 atoms, 975 k-points) to 71 s (32 atoms, 49 k-points, cell with vacuum) on 16 vCPUs (AMD EPYC), summing to 4.5 min.", "r²SCAN single point, 2 runs (4 atoms): 32 s (1,755 k-points) and 51 s (1,638 k-points) on 4 vCPUs (AMD EPYC).", "Together these used 4.2 vCPU-hours.", "These runs were for 5 cuts of its faces together."]}}